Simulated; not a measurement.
{"formula": "Ba3CaSn2", "space_group": "Ibam", "property": "electronic permittivity and Born charges", "method": {"name": "HSE06 perturbation theory, with the ions held, on the structure from r²SCAN", "program": "dft", "known_error": "In our tests of HSE06 on 19 crystals without moments, the electronic permittivity was typically 2% from the measured one, and at worst 35% too low."}, "notes": ["The structure's stability wasn't tested in HSE06.", "The values leave out spin–orbit coupling."], "caution": "Some of these results are doubtful; see the notes after them.", "values": {"electronic_permittivity": null, "refractive_index": null, "principal_refractive_indices": null, "birefringence": null, "reflectance_below_the_gap": null, "electronic_polarisability_Å3_per_formula_unit": null, "electronic_permittivity_tensor": null, "born_charges_e": null}, "structure": {"cell": {"a": 7.947, "b": 17.17, "c": 7.553}, "sites": [["Ba", "4a", 0, 0, 0.25], ["Ba", "8j", 0.2141, 0.3167, 0], ["Ca", "4b", 0.5, 0, 0.25], ["Sn", "8j", 0.2264, 0.6164, 0]], "relaxed_in": "r²SCAN", "starting_structure": "a calculated one from the Alexandria database"}, "ground_state": {"method": "r²SCAN", "program": "dft", "energy_above_hull_meV_per_atom": 58, "magnetic_order": "none"}, "notes_on_the_results": {"notes": ["The numbers that follow are only as calculated, and are too unsure to count as results. The response to a field didn't converge with the k-points of our usual mesh, and no finer one was run.", "Electronic permittivity ε∞, with the ions held: 12.25 along a, 12.68 along b and 11.69 along c, with a mean of 12.20. Well below the gap and above the vibrations, the mean gives a refractive index of 3.494, and the birefringence is 0.142.", "Born charges in e, as means over directions: Ba1 +0.99 (principal values +0.80, +1.05 and +1.13), Ba2 +2.58 (principal values +2.22, +2.53 and +2.98), Ca +1.61, Sn −3.88.", "Where the gap without exact exchange is narrow or closed, as it is here, HSE06's electronic permittivity can be far off.", "The remaining notes are on the crystal's structure and ground state.", "In r²SCAN, a gap as narrow as this crystal's is often half the real one, or less."]}, "run_times": {"this_property": ["HSE06 single point (12 atoms, 16 k-points): 30 s on 16 vCPUs (Intel Xeon).", "HSE06 DFPT permittivity and Born charges with their ground state (12 atoms, 16 k-points): 25 min on 32 vCPUs (Intel Xeon).", "Together these used 14 vCPU-hours."]}}